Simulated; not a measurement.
{"reaction": "BiMe → Bi + Me", "what": "Loss of Me from methylbismuth as a radical, in the gas", "ligands": {"Me": "methyl"}, "about": "Each species is calculated as one uncharged molecule in vacuum, in its lowest form found, whatever its form in a real solid, liquid or vapour. Molecules are chosen to fill series, and some have never been made.", "series": ["Loss of Me from MMe as a radical, in the gas", "Loss of X from BiX as a radical, in the gas", "Loss of Me from BiMeₙ as a radical, in the gas"], "method": {"program": "The DFT code, in Gaussian basis sets, with all electrons and scalar relativity (X2C).", "structures": "Shapes, conformers and spins were searched with the learned potential OrbMol-v2. The lowest few of each spin were then relaxed in PBE0-D3(BJ), which also gave the harmonic vibrations. That used x2c-TZVPPall on C and H, and the energies' basis on other atoms.", "energies": "Single points on those structures, each with a search for lower electronic states, in x2c-TZVPPall (quadruple zeta from K on) with added diffuse functions, and with no counterpoise correction. Open shells are unrestricted, and so is a singlet where that lowers it. Each species has the spin that is lowest in ωB97M-V, which is the main method. ωB97M(2) is a double hybrid.", "CCSD(T)": "On restricted Hartree–Fock orbitals, in x2c-TZVPPall, plus MP2's change on going to x2c-QZVPPall with added diffuse functions. Hf to Hg instead have cc-pwCVTZ-PP and cc-pwCVQZ-PP, with core potentials. The valence is correlated, with any shells just under it, and the rest is frozen. It isn't extrapolated to a complete basis.", "thermal_terms": "An ideal gas at 1 bar, of rigid rotors with PBE0-D3(BJ)'s unscaled harmonic vibrations. The entropy of modes under about 100 cm⁻¹ is damped by Grimme's formula. Only one conformer counts, so entropies and free energies of floppy molecules are rough. All the methods share these terms, and the spin–orbit shift.", "charges_and_bond_orders": "Intrinsic charges and spin populations come from the DFT code's own form of intrinsic atomic orbitals, and bond orders are Wiberg–Mayer indices in similar orbitals.", "spin_orbit_coupling": "Its shift is that of self-consistent two-component PBE0, in a triple-zeta basis with spin–orbit core potentials on heavy atoms. A light degenerate radical has its first-order lowering instead, and a free F, Cl or Br atom has its hydride's shift plus that lowering (an atom's from the DFT code's built-in PBE atom)."}, "check_against_measurements": "This reaction counts as unchecked, as the check had too few cases like it. On 36 measured main-group bond enthalpies (nearly all to H, halogens or alkyls, and none of them to Ga or In), ωB97M-V is off by a mean of 10 kJ/mol (3.1%), and passes the marks that were set beforehand.", "check_of_the_search": "Of 139 random reactions that were searched again, with 2.5 times the effort and other random starts, 0 of 263 species and 2 of 32 saddles came out over 4 kJ/mol lower. The largest fall in a barrier was 41 kJ/mol (13%). The reaction enthalpies moved by a mean of 0.1 kJ/mol (0.04%). That leaves out 1 whose repeat hadn't ended.", "products_less_reactants": {"enthalpy_at_298_K_kJ_per_mol": {"ωB97M-V": 170.1, "PBE0-D3(BJ)": 169.7, "r²SCAN-D4": 155.5, "ωB97M(2)": 169.8, "CCSD(T)": 162.3}, "agreement": "The 5 values agree on its sign. They span 15 kJ/mol, or 9% of ωB97M-V's.", "its_parts_kJ_per_mol": {"ωB97M-V electronic energy": 195.7, "spin–orbit shift": -17.6, "PBE0-D3(BJ) zero-point energy": -13.5, "heating to 298 K": 5.5}, "PBE0-D3(BJ)_entropy_at_298_K_J_per_mol_K": 110, "ωB97M-V_Gibbs_energy_at_1_bar_kJ_per_mol": {"298 K": 137, "500 K": 115, "700 K": 92}, "D3(BJ)_dispersion's_part_of_PBE0's_value_kJ_per_mol": 4.9}, "the_broken_bond_in_PBE0-D3(BJ)": {"ligand": "Me", "distances_Å": {"Bi–C": 2.258}, "bond_order": 0.99, "relaxed_force_constant_N_per_m": 176, "ligand's_intrinsic_charge_e": -0.21, "ligand's_Bader_charge_e": -0.3, "electronic_energy_to_part_the_unrelaxed_fragments_kJ_per_mol": 223, "their_relaxation_afterwards_kJ_per_mol": {"the rest": 0, "the ligand": -28}}, "ceilings_on_the_rate": {"method": "A rough ceiling, as no path was searched: the equilibrium constant, times the rate at which the two products would rejoin if every collision of hard spheres 5 Å across did so, and at most kT/h. A barrier to rejoining, a change of spin or the need to line up makes the real rate lower, perhaps by powers of ten. It's the forward rate alone, in the high-pressure limit, so a small molecule at a reactor's pressure can be far slower, and a surface far faster. The rates aren't checked against measurements, and an error of 10 kJ/mol changes one 8-fold at 300 °C. The methods share their entropies, whose error can be tenfold too, and isn't in the spread.", "200 °C": {"log10_of_the_rate_per_s": {"ωB97M-V": -3.0, "PBE0-D3(BJ)": -2.9, "r²SCAN-D4": -1.4, "ωB97M(2)": -3.0, "CCSD(T)": -2.1}, "spread_across_methods_in_powers_of_ten": 1.6, "in_ωB97M-V": {"set_by": "the products' parting", "ΔH_kJ_per_mol": 172, "log10_of_the_prefactor_of_exp(−ΔH/RT)_per_s": 16.0}}, "300 °C": {"log10_of_the_rate_per_s": {"ωB97M-V": 0.3, "PBE0-D3(BJ)": 0.3, "r²SCAN-D4": 1.6, "ωB97M(2)": 0.3, "CCSD(T)": 1.0}, "spread_across_methods_in_powers_of_ten": 1.3, "in_ωB97M-V": {"set_by": "the products' parting", "ΔH_kJ_per_mol": 172, "log10_of_the_prefactor_of_exp(−ΔH/RT)_per_s": 16.0}}, "400 °C": {"log10_of_the_rate_per_s": {"ωB97M-V": 2.6, "PBE0-D3(BJ)": 2.6, "r²SCAN-D4": 3.7, "ωB97M(2)": 2.6, "CCSD(T)": 3.2}, "spread_across_methods_in_powers_of_ten": 1.1, "in_ωB97M-V": {"set_by": "the products' parting", "ΔH_kJ_per_mol": 172, "log10_of_the_prefactor_of_exp(−ΔH/RT)_per_s": 16.0}}}, "species": [{"species": "BiMe", "name": "methylbismuth", "formula": "CH3Bi", "spin": "triplet", "⟨S²⟩_in_ωB97M-V": 2.005, "spins_tried": ["singlet", "triplet"], "starts_relaxed": {"by the learned potential": 34, "by DFT, until clearly higher": 6}, "in_PBE0-D3(BJ)": {"bonds_to_the_centre": [{"ligand": "Me", "count": 1, "distances_Å": {"Bi–C": 2.258}, "bond_order": 0.99, "relaxed_force_constant_N_per_m": 176, "ligand's_intrinsic_charge_e": -0.21}], "centre's_charge_e": {"intrinsic": 0.21, "Bader": 0.29}, "centre's_intrinsic_spin_population": 2.03, "dipole_moment_D": 0.28, "highest_filled_level_eV": -5.74, "orbital_gap_eV": 3.37, "zero_point_energy_kJ_per_mol": 91.7, "entropy_at_298_K_J_per_mol_K": 272, "strongest_harmonic_infrared_bands_[cm⁻¹,km/mol]": [[474, 22], [696, 9], [1444, 10], [3062, 9], [3165, 6]], "atoms_Å": "Bi 0.000 0.000 0.000; C 2.072 -0.420 0.793; H 2.520 -1.228 0.216; H 2.003 -0.712 1.840; H 2.680 0.478 0.702"}}, {"species": "Bi", "name": "bismuth atom", "formula": "Bi", "spin": "quartet", "⟨S²⟩_in_ωB97M-V": 3.753, "spins_tried": ["doublet", "quartet"], "electronic_energies_of_other_low_spins_over_this_one_kJ_per_mol": {"broken-symmetry doublet (a mixture of spins, with ⟨S²⟩ = 1.76 in ωB97M-V)": {"ωB97M-V": 48.9, "PBE0-D3(BJ)": 59.1, "r²SCAN-D4": 55.4, "ωB97M(2)": 59.0}}, "in_PBE0-D3(BJ)": {"centre's_intrinsic_spin_population": 3.0, "dipole_moment_D": 0.0, "highest_filled_level_eV": -6.21, "orbital_gap_eV": 3.74, "zero_point_energy_kJ_per_mol": 0.0, "entropy_at_298_K_J_per_mol_K": 187, "atoms_Å": "Bi 0.000 0.000 0.000"}}, {"species": "Me", "name": "methyl radical", "formula": "CH3", "smiles": "[CH3]", "spin": "doublet", "⟨S²⟩_in_ωB97M-V": 0.753}], "run_times": ["search over shapes, conformers and spins, with the learned potential OrbMol-v2, 2 runs (4 to 5 atoms): 14 to 21 s each on 4 vCPUs (AMD EPYC).", "PBE0-D3(BJ) relaxations and vibrations, in the DFT code, 3 runs (1 to 5 atoms): 14 to 316 s each on 4 vCPUs (AMD EPYC, Intel Xeon).", "single points in four functionals, with PBE0's charges and bond orders, in the DFT code, 4 runs (1 to 5 atoms): 11 to 39 s each on 4 vCPUs (AMD EPYC).", "PBE0 single points without and with spin–orbit coupling, in the DFT code, 3 runs (1 to 5 atoms): 3 to 10 s each on 4 vCPUs (AMD EPYC).", "CCSD(T) in a triple-zeta basis, and MP2 in a quadruple-zeta one, in the DFT code (5 atoms): 29 s on 8 vCPUs (AMD EPYC).", "CCSD(T) in a triple-zeta basis, and MP2 in a quadruple-zeta one, in the DFT code, 2 runs (1 to 4 atoms): 4 to 10 s each on 4 vCPUs (AMD EPYC).", "PBE0-D3(BJ) single points of the two unrelaxed fragments, in the DFT code (1 atoms): 5 s on 4 vCPUs (AMD EPYC)."]}